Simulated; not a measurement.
{"formula": "Fe2CoGaN", "space_group": "P4/mmm", "property": "electric field gradients and quadrupole couplings", "method": {"name": "r²SCAN", "program": "dft", "known_error": "In our tests on 74 crystals, none a known magnet or with a U, 83 quadrupole couplings lay typically 10% from the measured ones, but small ones can be far off, and in four salts with nearly degenerate d orbitals Fe's Mössbauer splittings were mostly 1.6 to 3 times too large."}, "notes": ["The gradients are for atoms at rest. Vzz is the tensor's principal value of largest size. A coupling is the size of eQVzz/h, for the isotope's tabulated quadrupole moment Q (Stone, IAEA, INDC(NDS)-0833, 2021).", "The gradients are those of the magnetic state, whose order, uneven filling of the orbitals or slight distortion can give a site a gradient or an asymmetry that the structure's symmetry forbids. Where it makes a site's atoms differ, the largest is given. An NQR line leaves out the hyperfine field of that order, which would split it.", "The remaining notes are on the crystal's structure and ground state.", "r²SCAN can give a metal moments that are too large, or that the real one lacks, and can choose the wrong order."], "caution": "Some of these results are doubtful; see the notes after them.", "values": {"sites": {"Fe": {"Vzz_1e21_V_per_m2": -6.83, "asymmetry": 0.56}, "Co": {"Vzz_1e21_V_per_m2": -1.35, "asymmetry": 0.0, "isotope": "59Co", "quadrupole_coupling_size_MHz": 13.7, "highest_NQR_line_MHz": 2.94}, "Ga": {"Vzz_1e21_V_per_m2": -0.78, "asymmetry": 0.0, "Vzz_axis": "along c", "isotope": "69Ga", "quadrupole_coupling_size_MHz": 3.24, "highest_NQR_line_MHz": 1.62}, "N": {"Vzz_1e21_V_per_m2": 0.97, "asymmetry": 0.0, "isotope": "14N", "quadrupole_coupling_size_MHz": 0.479, "highest_NQR_line_MHz": 0.359}}}, "structure": {"cell": {"a": 3.765, "c": 3.793}, "sites": [["Fe", "2e", 0, 0.5, 0.5], ["Co", "1a", 0, 0, 0], ["Ga", "1c", 0.5, 0.5, 0], ["N", "1b", 0, 0, 0.5]], "relaxed_in": "r²SCAN", "starting_structure": "a calculated one from the Alexandria database"}, "ground_state": {"method": "r²SCAN", "program": "dft", "energy_above_hull_meV_per_atom": 282, "magnetic_order": "ferromagnetic"}, "notes_on_the_results": {"notes": ["By Löwdin's projections, Ga's p orbital along the axis of Vzz holds 0.90 electrons, and the two across it 0.89 each on average. These counts move charge from anions to cations, so they compare only between sites with like neighbours, and to about 0.03 electron. In our tests an imbalance of under 0.2 electron followed the gradient poorly.", "At Fe, Co and N, a coarser mesh of k-points may change the gradient by up to a quarter, or by 0.04 × 10²¹ V/m² where it is small."]}, "run_times": {"this_property": ["r²SCAN single point with electric field gradients (5 atoms, 7,168 k-points, spin-polarised): 3.5 min on 16 vCPUs (AMD EPYC).", "r²SCAN single point with electric field gradients (5 atoms, 3,528 k-points, spin-polarised): 1.7 min on 4 vCPUs (AMD EPYC).", "r²SCAN single point (5 atoms, 1,600 k-points, spin-polarised): 3.0 min on 4 vCPUs (AMD EPYC).", "Together these used 75 vCPU-minutes."]}}